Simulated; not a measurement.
{"series": "Bi on Al's site in different crystals", "what_changes": "the host, in order of its band gap", "about": "These values are gathered from the members' own records, and the series may have further members that aren't given here. A pair of members is compared in the methods that have both. The methods disagree on it if two put it in opposite orders, each by more than any stated margin, and it's otherwise too close to tell if one is within that margin. Signs are counted likewise. A percentage is null where the mean size is within the margin. Agreement between methods doesn't show that they're right.", "quantities": [{"quantity": "the donor level, at which it stops being positive, in eV below the conduction-band bottom", "methods_and_checks": ["Each member is one guest atom in a supercell at one k-point, corrected for the cell's size, and usually by a larger cell in r²SCAN, which in narrow gaps has four. With VASP its structures were searched for in PBEsol and relaxed in r²SCAN, with rVV10 where that is named. The hybrids HSE06 and DD-RSH-CAM, in our DFT code, start mainly from those and from each other's, and r²SCAN's levels are set against HSE06's band edges, so the three aren't independent. Spin–orbit coupling is left out. Where an element has several sites, members may be on different ones. A value that isn't settled is left out, and the members' own records have further doubts. On 104 measured levels r²SCAN was 14% of the gap off on average, which passed our mark. It missed on 3d metals on a site and in Ge. On 105 measured levels HSE06 was 13% of the gap off on average, which passed our mark. It missed on 3d metals on a site, on interstitials and in Ge. On 98 measured levels DD-RSH-CAM was 16% of the gap off on average, which passed our mark. It missed on 3d metals on a site, on interstitials, in Ge, on single acceptors, on interstitial hydrogen and on 3d metals. The tests of the method as it's run here weren't blind: the calculation, and our rules for which values count, were refined after results on those cases had been seen, though nothing was fitted to them. In earlier blind tests against measurement, all three passed our mark on hydrogen and missed it on single donors, and r²SCAN passed it on 3d metals and missed it on single acceptors. A level in the gap is never negative, so the tally of signs says nothing here."], "members": [{"member": "In3AlAs4 (P-43m)", "r²SCAN+rVV10": 0.39, "HSE06": 0.34, "DD-RSH-CAM": 0.4}, {"member": "GaAlSb2 (P-4m2)", "r²SCAN+rVV10": 0.47, "HSE06": 0.5, "DD-RSH-CAM": 0.56}, {"member": "Al2SbAs (P-4m2)", "r²SCAN+rVV10": 0.73, "HSE06": 0.76, "DD-RSH-CAM": 0.79}, {"member": "Ga7AlAs8 (F-43m)", "r²SCAN": 0.61, "HSE06": 0.57, "DD-RSH-CAM": 0.76}, {"member": "Al4Sb3As (P-43m)", "r²SCAN+rVV10": 0.8, "HSE06": 0.85, "DD-RSH-CAM": 0.84}, {"member": "Ga3AlAs4 (P-43m)", "r²SCAN": 0.77, "HSE06": 0.72, "DD-RSH-CAM": 0.88}, {"member": "Al8SbAs7 (F-43m)", "r²SCAN": 0.93, "HSE06": 0.94, "DD-RSH-CAM": 0.97}, {"member": "AlSb (F-43m)", "r²SCAN+rVV10": 1.03, "HSE06": 1.08, "DD-RSH-CAM": 1.07}, {"member": "GaAlAs2 (P-4m2)", "r²SCAN": 0.91, "HSE06": 0.87, "DD-RSH-CAM": 0.97}, {"member": "AlAs (F-43m)", "r²SCAN": 1.02, "HSE06": 1.02, "DD-RSH-CAM": 1.05}, {"member": "InAl3As4 (P-43m)", "r²SCAN": 1.23, "HSE06": 1.22, "DD-RSH-CAM": 1.23}, {"member": "Ga3AlP4 (P-43m)", "r²SCAN": 1.09, "HSE06": 1.06, "DD-RSH-CAM": 1.05}, {"member": "InAlP2 (P-4m2)", "r²SCAN": 1.36, "HSE06": 1.35, "DD-RSH-CAM": 1.36}, {"member": "AlP (F-43m)", "r²SCAN": 0.93, "HSE06": 0.95, "DD-RSH-CAM": 1.0}, {"member": "GaAl3P4 (P-43m)", "r²SCAN": 1.0, "HSE06": 1.0, "DD-RSH-CAM": 1.02}, {"member": "InAl3P4 (P-43m)", "r²SCAN": 1.24, "HSE06": 1.25, "DD-RSH-CAM": 1.27}, {"member": "YAl3N4 (Cm)", "note": "It isn't settled in HSE06 and DD-RSH-CAM.", "r²SCAN": 2.22}, {"member": "InAl7N8 (Cm)", "r²SCAN": 2.27, "HSE06": 2.3, "DD-RSH-CAM": 2.35}, {"member": "Al7BN8 (Cm)", "r²SCAN": 2.97, "HSE06": 3.05, "DD-RSH-CAM": 3.28}, {"member": "LaAlO3 (R-3c)", "note": "It is (+2/0) in each method.", "r²SCAN": 2.44, "HSE06": 2.51, "DD-RSH-CAM": 2.66}, {"member": "GaAl7N8 (Cm)", "r²SCAN": 2.64, "HSE06": 2.66, "DD-RSH-CAM": 2.74}, {"member": "ScAl7N8 (Cm)", "r²SCAN": 3.01, "HSE06": 3.03, "DD-RSH-CAM": 3.08}, {"member": "AlN (P6_3mc)", "r²SCAN": 2.95, "HSE06": 2.98, "DD-RSH-CAM": 3.06}, {"member": "Y3Al5O12 (Ia-3d)", "note": "It is (+2/0) in HSE06 and DD-RSH-CAM.", "r²SCAN": 3.78, "HSE06": 3.78, "DD-RSH-CAM": 4.26}, {"member": "MgAl2O4 (Fd-3m)", "r²SCAN": 4.48, "HSE06": 4.53, "DD-RSH-CAM": 5.09}, {"member": "Al2O3 (R-3c)", "note": "It was also given starting structures that our other runs suggested, which other members may have lacked.", "r²SCAN": 5.23, "HSE06": 5.34, "DD-RSH-CAM": 5.89}, {"member": "AlF3 (R-3c)", "r²SCAN": 8.0, "HSE06": 8.09, "DD-RSH-CAM": 9.95}], "agreement": {"margin": 0.05, "all methods": {"on_each_member's_sign": {"agree": 26, "disagree": 0}, "on_each_pair's_order": {"agree": 302, "disagree": 0, "too_close_to_tell": 23}}, "DD-RSH-CAM against HSE06": {"on_each_member's_sign": {"agree": 26, "disagree": 0}, "on_each_pair's_order": {"agree": 303, "disagree": 0, "too_close_to_tell": 22}, "mean_difference": 0.186, "mean_absolute_difference_as_percent_of_the_mean_size": 9.3, "mean_absolute_difference_in_changes_between_members_as_percent_of_their_mean_size": 15.5}, "r²SCAN against HSE06": {"on_each_member's_sign": {"agree": 21, "disagree": 0}, "on_each_pair's_order": {"agree": 200, "disagree": 0, "too_close_to_tell": 10}, "mean_difference": -0.0171, "mean_absolute_difference_as_percent_of_the_mean_size": 1.5, "mean_absolute_difference_in_changes_between_members_as_percent_of_their_mean_size": 2.5}, "r²SCAN+rVV10 against HSE06": {"on_each_member's_sign": {"agree": 5, "disagree": 0}, "on_each_pair's_order": {"agree": 10, "disagree": 0}, "mean_difference": -0.022, "mean_absolute_difference_as_percent_of_the_mean_size": 5.9, "mean_absolute_difference_in_changes_between_members_as_percent_of_their_mean_size": 12.0}}}, {"quantity": "the acceptor level, at which it turns negative, in eV above the valence-band top", "methods_and_checks": ["Each member is one guest atom in a supercell at one k-point, corrected for the cell's size, and usually by a larger cell in r²SCAN, which in narrow gaps has four. With VASP its structures were searched for in PBEsol and relaxed in r²SCAN, with rVV10 where that is named. The hybrids HSE06 and DD-RSH-CAM, in our DFT code, start mainly from those and from each other's, and r²SCAN's levels are set against HSE06's band edges, so the three aren't independent. Spin–orbit coupling is left out. Where an element has several sites, members may be on different ones. A value that isn't settled is left out, and the members' own records have further doubts. On 104 measured levels r²SCAN was 14% of the gap off on average, which passed our mark. It missed on 3d metals on a site and in Ge. On 105 measured levels HSE06 was 13% of the gap off on average, which passed our mark. It missed on 3d metals on a site, on interstitials and in Ge. On 98 measured levels DD-RSH-CAM was 16% of the gap off on average, which passed our mark. It missed on 3d metals on a site, on interstitials, in Ge, on single acceptors, on interstitial hydrogen and on 3d metals. The tests of the method as it's run here weren't blind: the calculation, and our rules for which values count, were refined after results on those cases had been seen, though nothing was fitted to them. In earlier blind tests against measurement, all three passed our mark on hydrogen and missed it on single donors, and r²SCAN passed it on 3d metals and missed it on single acceptors. A level in the gap is never negative, so the tally of signs says nothing here."], "members": [{"member": "In3AlAs4 (P-43m)", "note": "None was found in each method."}, {"member": "GaAlSb2 (P-4m2)", "note": "None was found in each method."}, {"member": "Al2SbAs (P-4m2)", "note": "None is counted, though there may be one, in each method."}, {"member": "Ga7AlAs8 (F-43m)", "note": "None is counted, though there may be one, in each method."}, {"member": "Al4Sb3As (P-43m)", "note": "None was found in each method."}, {"member": "Ga3AlAs4 (P-43m)", "note": "None was found in each method."}, {"member": "Al8SbAs7 (F-43m)", "note": "None was found in each method."}, {"member": "AlSb (F-43m)", "note": "None was found in each method."}, {"member": "GaAlAs2 (P-4m2)", "note": "None was found in each method."}, {"member": "AlAs (F-43m)", "note": "None was found in each method."}, {"member": "InAl3As4 (P-43m)", "note": "None was found in each method."}, {"member": "Ga3AlP4 (P-43m)", "note": "None was found in each method."}, {"member": "InAlP2 (P-4m2)", "note": "None was found in r²SCAN and HSE06.", "DD-RSH-CAM": 2.32}, {"member": "AlP (F-43m)", "note": "None was found in each method."}, {"member": "GaAl3P4 (P-43m)", "note": "None was found in each method."}, {"member": "InAl3P4 (P-43m)", "note": "None was found in each method."}, {"member": "YAl3N4 (Cm)", "note": "It isn't settled in HSE06 and DD-RSH-CAM.", "r²SCAN": 2.8}, {"member": "InAl7N8 (Cm)", "r²SCAN": 4.51, "HSE06": 4.43, "DD-RSH-CAM": 4.91}, {"member": "Al7BN8 (Cm)", "r²SCAN": 4.49, "HSE06": 4.38, "DD-RSH-CAM": 4.95}, {"member": "LaAlO3 (R-3c)", "note": "None is counted, though there may be one, in each method."}, {"member": "GaAl7N8 (Cm)", "r²SCAN": 4.84, "HSE06": 4.71, "DD-RSH-CAM": 5.25}, {"member": "ScAl7N8 (Cm)", "r²SCAN": 4.33, "HSE06": 4.28, "DD-RSH-CAM": 4.8}, {"member": "AlN (P6_3mc)", "r²SCAN": 4.94, "HSE06": 4.8, "DD-RSH-CAM": 5.38}, {"member": "Y3Al5O12 (Ia-3d)", "note": "None is counted, though there may be one, in each method."}, {"member": "MgAl2O4 (Fd-3m)", "note": "It is (0/−2) in HSE06 and DD-RSH-CAM.", "r²SCAN": 6.32, "HSE06": 6.18, "DD-RSH-CAM": 7.59}, {"member": "Al2O3 (R-3c)", "note": "It was also given starting structures that our other runs suggested, which other members may have lacked.", "r²SCAN": 7.22, "HSE06": 7.04, "DD-RSH-CAM": 8.33}, {"member": "AlF3 (R-3c)", "note": "It is (0/−2) in DD-RSH-CAM.", "r²SCAN": 9.19, "HSE06": 9.18, "DD-RSH-CAM": 12.57}], "agreement": {"margin": 0.05, "all methods": {"on_each_member's_sign": {"agree": 8, "disagree": 0}, "on_each_pair's_order": {"agree": 27, "disagree": 0, "too_close_to_tell": 1}}, "r²SCAN against DD-RSH-CAM": {"on_each_member's_sign": {"agree": 8, "disagree": 0}, "on_each_pair's_order": {"agree": 27, "disagree": 0, "too_close_to_tell": 1}, "mean_difference": -0.993, "mean_absolute_difference_as_percent_of_the_mean_size": 14.8, "mean_absolute_difference_in_changes_between_members_as_percent_of_their_mean_size": 34.2}, "HSE06 against DD-RSH-CAM": {"on_each_member's_sign": {"agree": 8, "disagree": 0}, "on_each_pair's_order": {"agree": 27, "disagree": 0, "too_close_to_tell": 1}, "mean_difference": -1.1, "mean_absolute_difference_as_percent_of_the_mean_size": 16.3, "mean_absolute_difference_in_changes_between_members_as_percent_of_their_mean_size": 34.0}}}, {"quantity": "formation energy from the elements at 0 K, with the Fermi level in mid-gap, in eV", "methods_and_checks": ["The guest comes from its element at 0 K, and any atom that it replaces returns to its own, so no compound limits their chemical potentials. The Fermi level is in the middle of HSE06's gap, and each method has its own lowest charge there. The elements have r²SCAN's structures and magnetic orders in each method, but for weak moments and moves worth under 0.05 eV, and any change that r²SCAN found in a larger supercell is added in each. Unless it's noted otherwise, the r²SCAN and rev-vdW-DF2 values are VASP's, shifted by our DFT code's difference from it on single points in r²SCAN. The HSE06 value comes from the same code and supercells as its levels, with no dispersion forces. The rev-vdW-DF2 value comes from single points in VASP on r²SCAN's structures and spins, at each charge within 0.5 eV of the lowest in r²SCAN. HSE06's and rev-vdW-DF2's formation energies haven't been checked against measurements."], "members": [{"member": "In3AlAs4 (P-43m)", "r²SCAN+rVV10": 2.19, "HSE06": 2.32, "rev-vdW-DF2": 2.2}, {"member": "GaAlSb2 (P-4m2)", "r²SCAN+rVV10": 1.84, "HSE06": 2.02, "rev-vdW-DF2": 1.86}, {"member": "Al2SbAs (P-4m2)", "r²SCAN+rVV10": 1.98, "HSE06": 2.11, "rev-vdW-DF2": 1.95}, {"member": "Ga7AlAs8 (F-43m)", "r²SCAN": 2.92, "HSE06": 2.98, "rev-vdW-DF2": 2.81}, {"member": "Al4Sb3As (P-43m)", "r²SCAN+rVV10": 1.8, "HSE06": 1.92, "rev-vdW-DF2": 1.77}, {"member": "Ga3AlAs4 (P-43m)", "r²SCAN": 2.94, "HSE06": 3.0, "rev-vdW-DF2": 2.85}, {"member": "Al8SbAs7 (F-43m)", "r²SCAN": 2.43, "HSE06": 2.5, "rev-vdW-DF2": 2.3}, {"member": "AlSb (F-43m)", "r²SCAN+rVV10": 1.79, "HSE06": 1.91, "rev-vdW-DF2": 1.74}, {"member": "GaAlAs2 (P-4m2)", "note": "The charge in mid-gap is +1 in r²SCAN, +1 in HSE06, 0 in rev-vdW-DF2.", "r²SCAN": 2.88, "HSE06": 2.94, "rev-vdW-DF2": 2.76}, {"member": "AlAs (F-43m)", "note": "The charge in mid-gap is +1 in r²SCAN, +1 in HSE06, 0 in rev-vdW-DF2.", "r²SCAN": 2.73, "HSE06": 2.79, "rev-vdW-DF2": 2.59}, {"member": "InAl3As4 (P-43m)", "r²SCAN": 2.59, "HSE06": 2.66, "rev-vdW-DF2": 2.48}, {"member": "Ga3AlP4 (P-43m)", "note": "The charge in mid-gap is +1 in r²SCAN, +1 in HSE06, 0 in rev-vdW-DF2.", "r²SCAN": 3.61, "HSE06": 3.69, "rev-vdW-DF2": 3.48}, {"member": "InAlP2 (P-4m2)", "r²SCAN": 2.96, "HSE06": 3.03, "rev-vdW-DF2": 2.81}, {"member": "AlP (F-43m)", "r²SCAN": 3.11, "HSE06": 3.18, "rev-vdW-DF2": 3.03}, {"member": "GaAl3P4 (P-43m)", "r²SCAN": 3.27, "HSE06": 3.35, "rev-vdW-DF2": 3.19}, {"member": "InAl3P4 (P-43m)", "r²SCAN": 3.12, "HSE06": 3.19, "rev-vdW-DF2": 2.96}, {"member": "YAl3N4 (Cm)", "r²SCAN": 5.04, "rev-vdW-DF2": 4.81}, {"member": "InAl7N8 (Cm)", "r²SCAN": 6.88, "HSE06": 6.93, "rev-vdW-DF2": 6.58}, {"member": "Al7BN8 (Cm)", "r²SCAN": 7.2, "HSE06": 7.15, "rev-vdW-DF2": 7.01}, {"member": "LaAlO3 (R-3c)", "note": "The charge in mid-gap is +2 in r²SCAN, +2 in HSE06, +1 in rev-vdW-DF2. The shift of VASP's values is 0.28 eV downwards.", "r²SCAN": 9.64, "HSE06": 9.71, "rev-vdW-DF2": 9.69}, {"member": "GaAl7N8 (Cm)", "r²SCAN": 7.7, "HSE06": 7.75, "rev-vdW-DF2": 7.36}, {"member": "ScAl7N8 (Cm)", "r²SCAN": 6.77, "HSE06": 6.84, "rev-vdW-DF2": 6.47}, {"member": "AlN (P6_3mc)", "r²SCAN": 7.73, "HSE06": 7.77, "rev-vdW-DF2": 7.38}, {"member": "Y3Al5O12 (Ia-3d)", "r²SCAN": 7.53, "HSE06": 7.52, "rev-vdW-DF2": 7.18}, {"member": "MgAl2O4 (Fd-3m)", "r²SCAN": 8.38, "HSE06": 8.43, "rev-vdW-DF2": 8.07}, {"member": "Al2O3 (R-3c)", "note": "It was also given starting structures that our other runs suggested, which other members may have lacked.", "r²SCAN": 9.11, "HSE06": 9.1, "rev-vdW-DF2": 8.87}, {"member": "AlF3 (R-3c)", "r²SCAN": 7.28, "HSE06": 7.43, "rev-vdW-DF2": 6.68}], "agreement": {"margin": 0.1, "all methods": {"on_each_member's_sign": {"agree": 27, "disagree": 0}, "on_each_pair's_order": {"agree": 329, "disagree": 1, "too_close_to_tell": 16}}, "HSE06 against rev-vdW-DF2": {"on_each_member's_sign": {"agree": 26, "disagree": 0}, "on_each_pair's_order": {"agree": 309, "disagree": 1, "too_close_to_tell": 15}, "mean_difference": 0.237, "mean_absolute_difference_as_percent_of_the_mean_size": 5.3, "mean_absolute_difference_in_changes_between_members_as_percent_of_their_mean_size": 4.8}, "r²SCAN against rev-vdW-DF2": {"on_each_member's_sign": {"agree": 22, "disagree": 0}, "on_each_pair's_order": {"agree": 221, "disagree": 0, "too_close_to_tell": 10}, "mean_difference": 0.203, "mean_absolute_difference_as_percent_of_the_mean_size": 4.1, "mean_absolute_difference_in_changes_between_members_as_percent_of_their_mean_size": 5.5}, "r²SCAN+rVV10 against rev-vdW-DF2": {"on_each_member's_sign": {"agree": 5, "disagree": 0}, "on_each_pair's_order": {"agree": 6, "disagree": 0, "too_close_to_tell": 4}, "mean_difference": 0.016, "mean_absolute_difference_as_percent_of_the_mean_size": 1.5, "mean_absolute_difference_in_changes_between_members_as_percent_of_their_mean_size": 16.4}}}]}